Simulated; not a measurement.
{"material": "amorphous C₄₈B₂₆N₂₆ at 2.574 g/cm³", "nominal_atomic_percent": {"B": 26.0, "C": 48.0, "N": 26.0}, "how_its_cells_were_made": "Learned potentials (NEPs) cooled 6 melts of about 100 atoms (starting temperature 4300 to 4700 K) at 10 to 40 K/ps, at the stated density. Of several coolings of each, the amorphous one of lowest energy was annealed by the learned potential PET-MAD. The amorphous ones were 3 from NEP89. VASP, in r²SCAN+rVV10 without spin, then relaxed each glass's atoms at 0 K. Springs hindered gas molecules from forming while it was hot. The density is an input. So fast a quench leaves far more dangling bonds than a real film has, and the composition may really crystallise or unmix.", "cell": "Number 3 of 3. One cell's values scatter about the glass's.", "atoms_in_the_cell": {"B": 26, "C": 48, "N": 26}, "structure": {"method": "A learned potential's quench, last relaxed in r²SCAN+rVV10 by our DFT code.", "cubic_cell_side_angstrom": 9.237, "positions_angstrom": {"B": [[7.04, 3.75, 7.93], [6.17, 0.21, 3.65], [1.35, 9.0, 3.46], [8.62, 4.85, 6.12], [1.97, 7.48, 1.75], [0.61, 3.27, 7.78], [0.17, 1.92, 2.87], [7.36, 7.72, 8.2], [2.4, 1.65, 8.72], [2.4, 5.13, 7.59], [6.84, 8.36, 5.82], [0.24, 0.12, 1.33], [3.39, 7.4, 9.09], [1.95, 8.12, 4.64], [2.43, 3.41, 3.27], [9.07, 1.45, 4.72], [7.82, 6.27, 1.26], [7.46, 1.99, 6.28], [4.34, 8.88, 5.25], [5.05, 8.24, 7.47], [8.69, 0.12, 6.94], [7.93, 2.21, 0.97], [1.12, 7.99, 8.73], [8.64, 4.97, 1.95], [2.69, 8.09, 6.87], [8.68, 5.71, 8.32]], "C": [[5.58, 1.32, 1.33], [1.96, 4.28, 0.55], [4.82, 0.68, 4.28], [7.97, 1.7, 8.71], [3.33, 4.5, 0.49], [3.11, 6.78, 2.66], [4.04, 5.47, 5.85], [6.23, 2.88, 3.01], [4.94, 4.9, 8.04], [7.04, 7.15, 2.33], [2.68, 5.46, 6.14], [1.97, 5.77, 4.83], [4.32, 1.23, 0.92], [8.16, 5.36, 4.64], [5.65, 6.54, 2.78], [3.64, 4.98, 8.47], [4.31, 4.06, 1.38], [4.29, 5.82, 4.52], [5.92, 4.22, 8.83], [6.68, 5.45, 4.79], [5.6, 5.91, 4.0], [9.12, 0.79, 8.29], [5.68, 7.93, 0.51], [9.18, 5.13, 3.46], [4.23, 1.92, 4.11], [5.61, 3.76, 0.84], [7.12, 2.62, 4.09], [1.31, 4.51, 4.16], [6.51, 8.33, 1.62], [1.21, 3.56, 5.36], [3.1, 6.19, 3.91], [1.07, 3.57, 1.37], [4.86, 2.93, 3.34], [6.35, 5.09, 6.08], [7.81, 7.51, 3.61], [3.89, 3.63, 2.63], [6.43, 2.7, 1.53], [4.43, 6.89, 2.15], [2.87, 2.39, 6.64], [6.25, 0.29, 2.14], [5.11, 5.19, 6.68], [9.07, 4.29, 8.78], [2.31, 2.65, 5.46], [0.63, 6.95, 6.48], [8.92, 6.6, 4.13], [4.52, 7.35, 0.82], [1.34, 4.58, 8.55], [0.92, 6.95, 5.03]], "N": [[0.78, 0.95, 3.85], [7.13, 8.44, 4.33], [8.96, 3.82, 0.95], [3.69, 8.06, 7.85], [9.13, 6.02, 6.96], [2.9, 2.33, 4.28], [3.34, 2.19, 7.73], [7.34, 2.3, 7.73], [8.52, 1.08, 5.92], [6.06, 8.2, 8.48], [7.33, 4.58, 6.82], [2.04, 7.31, 0.33], [1.28, 7.86, 7.26], [2.99, 8.45, 5.55], [1.3, 2.86, 2.4], [6.66, 2.59, 5.34], [0.26, 9.01, 9.2], [8.78, 1.28, 1.73], [0.98, 1.87, 8.26], [7.97, 6.68, 9.09], [5.44, 8.43, 6.12], [3.11, 1.22, 0.67], [7.81, 8.22, 6.89], [1.05, 8.48, 2.18], [8.44, 2.47, 3.91], [0.36, 3.72, 6.34]]}}, "density": {"method": "It's an input.", "g_per_cm3": 2.57}, "pressure": {"method": "The static pressure at that density, in r²SCAN+rVV10 by our DFT code.", "known_error": "It was within 1.5 GPa of VASP's in 19 films. It depends on the quench, and isn't a prediction of a deposited film's stress.", "caution": "Some of these results are doubtful; see the notes after them.", "gpa": 10.4, "notes_on_the_results": {"caution": ["At this density the quenched network is strongly compressed, so the values below aren't those of a film that is free of stress."]}}, "thermal_conductivity": {"method": "Calculated by the harmonic theory of Allen and Feldman, in r²SCAN+rVV10 without spin, by our plane-wave PAW DFT code. That relaxed the cell's atoms again at its volume, to 0.003 eV/Å, and found its force constants by perturbation theory, at 500 eV and the k-point (¼, ¼, ¼). They were interpolated to 4×4×4 wavevectors. The long-ranged forces of the Born charges are left out in this cell, and the levels there are smeared by 0.05 eV. A mode's diffusivity sums its couplings to the others by the heat flux, and we gave that sum's delta function a Gaussian's standard deviation of 2.5 meV, which is four spacings of the lower half of the modes. The modes have Bose–Einstein statistics, and the structure is frozen at every temperature. Anharmonicity, the long free paths of sound waves, any electrons' heat and a film's interfaces are left out.", "known_error": "It failed its check, and can read far too low. For 17 films of silicon nitride, silicon and carbon at room temperature, it gave a median 0.7 of the measured value, and 0.4 to 1.0 for eight in ten. It told them apart no better than one constant does. Hydrogenated silicon came out at a third of the measured value, and a bulk diamond-like carbon at under a tenth. Three carbon films read 0.8 to 1.5 at room temperature, and 0.4 to 0.9 at 100 K.", "cautions": ["Some of these results are doubtful; see the notes after them."], "at_300_k_w_per_m_k": 1.83, "along_x_y_and_z_at_300_k_w_per_m_k": [1.84, 1.05, 2.59], "by_temperature_w_per_m_k": {"100 K": 0.443, "150 K": 0.811, "200 K": 1.19, "250 K": 1.53, "300 K": 1.83, "400 K": 2.28, "500 K": 2.58, "600 K": 2.79}, "notes_on_the_results": {"cautions": ["In this cell, halving or doubling the Gaussian changes the value at 100 K by 11%.", "Its response to a field was very uneven, or off by over 10% by the program's estimate, so it was run again without the field."]}}, "notes_on_the_results": {"remarks": ["3 of the 6 melts ended with crystallites or stacked layers, and are left out."]}, "run_times": ["r²SCAN+rVV10 relaxation, perturbation theory with a field and Allen–Feldman sums in our DFT code (100 atoms): 424 s on 16 vCPUs (AMD EPYC).", "r²SCAN+rVV10 relaxation, perturbation theory and Allen–Feldman sums in our DFT code (100 atoms): 346 s on 16 vCPUs (AMD EPYC)."]}